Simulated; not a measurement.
{"formula": "K3NdTb2S6", "space_group": "C2/m", "property": "Bader charges", "method": {"name": "r²SCAN+rVV10, with Bader's analysis of the density", "program": "our DFT code", "known_error": "In our tests on ten compounds of lanthanides with 4f in the core, our DFT code's charge on the lanthanide was 0.03 to 0.08 e higher than VASP's, and no other element's differed by more."}, "notes": ["A Bader charge is not an oxidation state: in a salt it's usually smaller, and in an alloy it also counts how the atoms share the space.", "Our own script averages the atoms' charges, and gives any maximum of the density on a bond between two like atoms of a non-metal or metalloid to those atoms.", "The remaining notes are on the crystal's structure and ground state.", "Nd and Tb are calculated as trivalent, with their 4f electrons held in the core, so those moments and levels are left out. Their PAW files are pslibrary's, regenerated with an added f projector that was set by agreement with VASP.", "The gap in r²SCAN+rVV10 is usually too narrow, but the 4f levels that are left out, above all Pr's and Tb's, can really lie inside a wide gap, and make the real one narrower still."], "structure": {"cell": {"a": 7.07, "b": 12.246, "c": 7.649, "beta": 107.96}, "sites": [["K", "2a", 0, 0, 0], ["K", "4g", 0, 0.3345, 0], ["Nd", "2d", 0, 0.5, 0.5], ["Tb", "4h", 0, 0.1668, 0.5], ["S", "4i", 0.228, 0, 0.7068], ["S", "8j", 0.2395, 0.3295, 0.707]], "relaxed_in": "r²SCAN+rVV10", "starting_structure": "a calculated one from the Alexandria database"}, "values": {"mean_charges_e": {"K": 0.8, "Nd": 1.96, "Tb": 1.96, "S": -1.38}, "mean_basin_volumes_Å3": {"K": 20.8, "Nd": 19.0, "Tb": 16.3, "S": 33.5}}, "ground_state": {"method": "r²SCAN+rVV10", "program": "our DFT code", "energy_above_hull_meV_per_atom": 3, "magnetic_order_without_4f_moments": "none"}, "run_times": {"this_property": ["Our DFT code, r²SCAN+rVV10 single point with Bader charges (12 atoms, 135 k-points): 13 s on 16 vCPUs (Intel Xeon)."]}}